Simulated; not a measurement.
{"title": "Be dissolved in IrSi", "series": ["Be in silicides, between the sites", "Be in silicides, on a metal's site", "Be in silicides, on a non-metal's site", "Guests in IrSi, between the sites", "Guests in IrSi, on the Ir site", "Guests in IrSi, on the Si site"], "method": "Plane-wave PAW DFT in our DFT code, in a neutral periodic cell of the ideal crystal, of fixed size, at 0 K, with no zero-point energy or spin–orbit coupling. The learned potential PET-OMat-S 1.0 proposed starting structures, and gives none of the values. r²SCAN relaxed them with quicker settings: a 2×2×2 k-mesh, a smearing of 0.2 eV, coarser grids, larger cores for a host's late metals, and plane waves that fade out around 390 eV. r²SCAN's energies are single points at those structures, on a 6×6×5 mesh (interpolated from a coarser one) with that cutoff at 570 eV and a search for lower electronic and magnetic states, and are extrapolated from a smearing of 0.1 eV to none. PBEsol, RPBE and optB86b-vdW gave single points on the coarse mesh, with spin only where r²SCAN has moments and with those structures stretched to each one's own lattice, and take r²SCAN's correction for the mesh.", "definitions": "A solution energy is that of putting one guest atom in the crystal, and is positive where that costs energy. The guest comes from hexagonal close-packed Be. A removed host atom goes to a reservoir at either of two limits. Each is where the host meets that pure element (face-centred cubic Ir; diamond-cubic Si) or, if that comes first, where the other element's vacancies cost nothing. Each method has its own limits, which are named as in r²SCAN. These are outer bounds, which ignore antisites, the host's other compounds and any that the guest would form. A relaxation volume is by how much the defect would swell the crystal at a fixed shape (which the bulk modulus also assumes), from the cell's pressure. The strain energy is roughly what that swelling would take off the solution energy, and hasn't been taken off. A route's highest saddle includes the making of any vacancy, and so is its activation energy in equilibrium, along its easiest direction. Routes and sites that aren't listed aren't compared, and may be lower.", "known_errors": "These solution energies haven't been checked against measurements. Interstitials' barriers in compounds haven't been checked against measurements. In compounds, activation energies were on average 51% off the measured ones, and 9 of 10 were too high. That misses our mark for the values. In tests, a final mesh 1.6 times as dense moved 9 solution energies by 0.03 eV on average (0.9% of their size, and 0.06 eV at most). Cells of twice the size moved 15 solution energies by 0.05 eV on average (1.4% of their size, and 0.19 eV at most). VASP in our DFT code's place moved 9 solution energies by 0.01 eV on average (0.3% of their size, and 0.03 eV at most).", "host": {"name": "IrSi", "structure": "MnP type", "space_group": "Pnma (62)", "r²SCAN lattice constants, Å": [5.54, 3.259, 6.265], "r²SCAN bulk modulus, GPa": 242, "supercell": "96 sites, at least 11.61 Å from their images", "formation energy, eV per atom": {"r²SCAN": -0.73, "PBEsol": -0.73, "RPBE": -0.66, "optB86b-vdW": -0.65}, "r²SCAN mean Bader charges, e": {"Ir": -1.32, "Si": 1.32}, "r²SCAN chemical potentials, in eV from the pure elements'": {"Ir-rich": {"Ir": 0.0, "Si": -1.46}, "Si-rich": {"Ir": -1.46, "Si": 0.0}}}, "sites": {"on the Ir site": {"solution energy, eV": {"against pure Ir": {"r²SCAN": 1.09, "PBEsol": 1.1, "RPBE": 0.93, "optB86b-vdW": 0.89}, "Ir-rich": {"r²SCAN": 1.09, "PBEsol": 1.1, "RPBE": 0.93, "optB86b-vdW": 0.89}, "Si-rich": {"r²SCAN": -0.37, "PBEsol": -0.36, "RPBE": -0.4, "optB86b-vdW": -0.41}}, "agreement": "r²SCAN, PBEsol, RPBE and optB86b-vdW put its value against pure Ir from 0.89 to 1.10 eV, a spread of 19% of r²SCAN's value.", "in r²SCAN": {"guest's nearest atoms' distances, Å": {"Si": [2.34, 2.44, 2.45, 2.71, 2.72, 2.89], "Ir": [2.58, 2.62, 2.63, 2.83]}, "guest's Bader charge, e": 1.57, "guest's Bader volume, Å³": 2.7, "guest's moment, μB": 0.0, "relaxation volume, Å³": -0.9, "those distances in the perfect crystal, Å": {"Si": [2.4, 2.4, 2.44, 2.46, 2.56, 2.56], "Ir": [2.83, 2.83, 3.04, 3.04]}, "guest's distance from the site, Å": 0.36, "largest move of a host atom, Å": 0.23, "strain energy of the fixed cell, eV": 0.0, "atoms around the guest (x y z from it, Å)": "Si -1.92 0.00 -1.35; Si 1.66 -1.70 -0.54; Si 1.66 1.71 -0.54; Ir 2.44 0.00 0.86; Ir -0.12 -1.50 -2.15; Ir -0.12 1.51 -2.15; Si -1.15 -1.69 1.78; Si -1.16 1.70 1.77; Ir -2.67 0.00 0.94; Si 0.98 0.00 2.72; Ir -0.12 -3.28 0.33; Ir -0.12 3.29 0.33"}}, "on the Si site": {"solution energy, eV": {"against pure Si": {"r²SCAN": 1.22, "PBEsol": 1.22, "RPBE": 1.12, "optB86b-vdW": 1.14}, "Ir-rich": {"r²SCAN": -0.24, "PBEsol": -0.23, "RPBE": -0.21, "optB86b-vdW": -0.15}, "Si-rich": {"r²SCAN": 1.22, "PBEsol": 1.22, "RPBE": 1.12, "optB86b-vdW": 1.14}}, "agreement": "r²SCAN, PBEsol, RPBE and optB86b-vdW put its value against pure Si from 1.12 to 1.22 eV, a spread of 8% of r²SCAN's value.", "in r²SCAN": {"guest's nearest atoms' distances, Å": {"Ir": [2.4, 2.41, 2.41, 2.46, 2.56, 2.56], "Si": [2.62, 2.62]}, "guest's Bader charge, e": 1.59, "guest's Bader volume, Å³": 2.2, "guest's moment, μB": 0.0, "relaxation volume, Å³": -4.1, "those distances in the perfect crystal, Å": {"Ir": [2.4, 2.4, 2.44, 2.46, 2.56, 2.56], "Si": [2.71, 2.71]}, "guest's distance from the site, Å": 0.06, "largest move of a host atom, Å": 0.11, "strain energy of the fixed cell, eV": 0.01, "atoms around the guest (x y z from it, Å)": "Ir 1.77 0.00 -1.62; Ir -1.05 -1.53 1.54; Ir -1.05 1.53 1.54; Ir -1.00 0.00 -2.24; Ir 1.72 -1.63 0.96; Ir 1.72 1.63 0.96; Si -1.99 1.55 -0.70; Si -1.99 -1.55 -0.70; Si -0.02 3.17 0.07; Si -0.02 -3.17 0.07"}}, "added, as an interstitial": {"solution energy, eV": {"r²SCAN": -0.1, "PBEsol": -0.01, "RPBE": -0.13, "optB86b-vdW": -0.12}, "agreement": "r²SCAN, PBEsol, RPBE and optB86b-vdW put it from -0.13 to -0.01 eV, a spread of 120% of r²SCAN's value.", "in r²SCAN": {"form": "The guest lies off the sites, 1.94 Å from the nearest.", "guest's nearest atoms' distances, Å": {"Si": [2.19, 2.19, 2.27, 2.34], "Ir": [2.37, 2.37, 2.37, 2.37, 2.43, 2.66]}, "guest's Bader charge, e": 1.63, "guest's Bader volume, Å³": 1.6, "guest's moment, μB": 0.0, "relaxation volume, Å³": 6.6, "atoms around the guest (x y z from it, Å)": "Si 0.23 1.84 -1.16; Si 0.23 -1.84 -1.16; Si -0.62 0.00 2.18; Si 2.33 0.00 -0.19; Ir 1.21 1.68 1.16; Ir 1.21 -1.68 1.16; Ir -1.53 -1.68 0.66; Ir -1.54 1.68 0.66; Ir -1.56 0.00 -1.87; Ir 1.18 0.00 -2.38; Si -3.34 0.00 -0.21", "strain energy of the fixed cell, eV": 0.02}}}, "compared": {"Ir-rich": {"lowest of these sites": {"r²SCAN": "Si site", "PBEsol": "Si site", "RPBE": "Si site", "optB86b-vdW": "Si site"}, "each route's highest saddle over the guest on its lowest site, eV": {"as an interstitial": {"r²SCAN": 1.78, "PBEsol": 1.87, "RPBE": 1.64, "optB86b-vdW": 1.61}, "by Si vacancies": {"PBEsol": 2.95, "RPBE": 2.54, "optB86b-vdW": 2.86}}, "lowest of these routes": {"r²SCAN": "as an interstitial", "PBEsol": "as an interstitial", "RPBE": "as an interstitial", "optB86b-vdW": "as an interstitial"}}, "Si-rich": {"lowest of these sites": {"r²SCAN": "Ir site", "PBEsol": "Ir site", "RPBE": "Ir site", "optB86b-vdW": "Ir site"}, "each route's highest saddle over the guest on its lowest site, eV": {"as an interstitial": {"r²SCAN": 1.91, "PBEsol": 1.99, "RPBE": 1.83, "optB86b-vdW": 1.86}, "by Si vacancies": {"r²SCAN": 5.83, "PBEsol": 5.99, "RPBE": 5.38, "optB86b-vdW": 5.71}}, "lowest of these routes": {"r²SCAN": "as an interstitial", "PBEsol": "as an interstitial", "RPBE": "as an interstitial", "optB86b-vdW": "as an interstitial"}}}, "run_times": ["r²SCAN relaxation of the perfect supercell, in our DFT code (96 atoms): 40 s on 16 vCPUs (AMD EPYC).", "r²SCAN single points at the full cutoff, on the fine mesh with a search for lower electronic states, and on the coarse mesh, in our DFT code, 7 runs (96 to 97 atoms): 32 to 50 s each on one H100.", "single points in PBEsol, RPBE, optB86b-vdW, in our DFT code, 4 runs (96 to 97 atoms): 10 to 23 s each on one H100.", "relaxations of a reference crystal or molecule in each functional, in our DFT code, 8 runs (1 to 8 atoms): 8 to 105 s each on 8 vCPUs (AMD EPYC).", "a search for single sites' forms with the learned potential PET-OMat-S 1.0, which only proposes structures, 2 runs (96 atoms): 63 to 86 s each on 4 vCPUs (AMD EPYC).", "r²SCAN relaxations of one site, in our DFT code, 2 runs (96 atoms): 58 to 63 s each on 8 vCPUs (AMD EPYC 9755).", "a search for forms and paths with the learned potential PET-OMat-S 1.0, which only proposes structures (97 atoms): 498 s on 8 vCPUs (Intel Xeon).", "a stretch of the search for the lowest path, which is many r²SCAN relaxations and elastic bands, in our DFT code (97 atoms): 112 s on one H100."]}